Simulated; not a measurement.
{"formula": "BaBe2Si2O7", "space_group": "Pmn2_1", "property": "point defect", "of": {"defect": "F on O's site", "site": ["O", "4b", 0.133, 0.7302, 0.8603]}, "method": {"name": "r²SCAN supercell at one k-point, searched from several starting structures in PBEsol, corrected for its size, and set against HSE06's band edges", "program": "VASP 6.6.1, with our DFT code for the band edges and the permittivity, and pydefect 0.10.1 for the correction"}, "notes": ["The remaining notes are on the crystal's structure and ground state.", "The gap in r²SCAN is typically 20 to 30% too narrow, by our tests."], "caution": "Some of these results are doubtful; see the notes after them.", "values": {"host_band_gap_eV": 7.64, "stable_charges": [1, -1], "transition_levels": [{"charges": "+1/-1", "above_valence_band_eV": 5.89, "below_conduction_band_eV": 1.75}], "formation_energy_with_fermi_level_at_valence_band_top_eV": {"+1": -3.29, "0": 3.1, "-1": 8.48}, "formation_energy_with_fermi_level_in_mid_gap_eV": 0.52, "growth_for_these_energies": {"favours_the_defect": "most", "chemical_potentials_from_elements_at_0_K_eV": {"F": -4.74, "O": -4.53}, "in_equilibrium_with": ["elemental Si", "solid Be₂SiO₄ from the Materials Project", "solid SiO₂ from the Materials Project", "solid BaBeF₄ from the Materials Project"]}}, "structure": {"cell": {"a": 11.648, "b": 4.918, "c": 4.675}, "sites": [["Ba", "2a", 0, 0.2027, 0], ["Be", "4b", 0.2491, 0.8308, 0.007], ["Si", "4b", 0.1285, 0.675, 0.5209], ["O", "2a", 0, 0.7751, 0.4093], ["O", "4b", 0.133, 0.7302, 0.8603], ["O", "4b", 0.1394, 0.3553, 0.4522], ["O", "4b", 0.2231, 0.8663, 0.3579]], "relaxed_in": "r²SCAN", "starting_structure": "a measured one from the Crystallography Open Database"}, "ground_state": {"method": "r²SCAN", "program": "our DFT code", "energy_above_hull_meV_per_atom": 0, "magnetic_order": "none"}, "notes_on_the_results": {"notes": ["Charges from +1 to −1 were calculated, in a supercell of 96 atoms whose images lie 9.8 Å apart. There, at one mean-value k-point, away from Γ, VASP relaxed 14 defect structures with PBEsol, and then, with r²SCAN, the best at each charge that the defect held. A relaxation stops, often at its first step in the second functional, once it is predicted to gain under 4 meV more in the first or 8 meV in the second, and that gain is counted. One that runs out of steps may have up to 50 meV left. The size correction (after Kumagai and Oba) uses a static permittivity of 8.7 to 9.5 by axis. Of three sites it is on the one that is lowest at a charge of +1, by 0.46 and 0.99 eV in PBEsol. Its other charges were started only there, and on another site its levels may differ. Of the four sites that O has, only three were calculated.", "Aligned by the mean electrostatic potential, HSE06's valence-band top lies 0.85 eV below r²SCAN's, and its conduction-band bottom 0.18 eV above r²SCAN's, whose gap is 6.60 eV with the supercell's settings. Unless it is said below, a deep level stays put while those edges move, so its depth changes by that edge's shift.", "The level (+1/−1) takes more than one electron at once (negative U), and there the charge 0 lies 0.50 eV higher.", "At a charge of +1, it has 1 Si at 1.69 Å and 1 Be at 1.79 Å, where O had 1 Be at 1.59 Å and 1 Si at 1.61 Å. At a charge of −1, it has 1 Be at 1.68 Å, 2 Si at 2.38 to 2.48 Å and 1 Ba at 2.53 Å, where O had 1 Be at 1.59 Å and 1 Si at 1.61 Å (of which 1 Si is now 2.65 Å away), and lies 1.6 Å off the site.", "F₂ and O₂ are taken as no richer than at 1000 K and 1 bar, and all else is at 0 K. With the Fermi level less than 3.29 eV above the valence-band top its energy is below zero, so it would form until it had pushed the Fermi level back.", "Only the nearest neighbours are listed, so longer bonds may be left out. HSE06 often makes so wide a gap too narrow, by a few tenths of an eV or, in the widest, by over 2 eV, so levels may lie further from one edge or both than is given, and one just inside the true gap may be missed. The edges' error also passes into the formation energies of charged states, and of those with a shallow or localised carrier."], "on_the_method": {"known_error": "Twenty donors' levels were 0.15 eV from measured ones on average, but the seven deeper than 0.1 eV were 0.4 off and the worst 1.4; formation energies were 0.5 eV off for Schottky and Frenkel pairs, nearly all in halides, and a like calculation of neutral oxygen vacancies was 0.8 eV off."}}, "run_times": {"this_property": ["Our DFT code, r²SCAN single point (24 atoms, 32 k-points): 13 s on 4 vCPUs (AMD EPYC).", "Our DFT code, HSE06 single point with band energies (24 atoms, 18 k-points, bands at 2 k-points): 61 s on 16 vCPUs (AMD EPYC).", "Our DFT code, r²SCAN single point with band energies (24 atoms, 72 k-points, bands at 4 k-points): 24 s on 4 vCPUs (AMD EPYC).", "Our DFT code, r²SCAN DFPT Γ-point phonons, permittivity and Born charges with their ground state (24 atoms, 32 k-points, further k-points of its own for the field's response): 42 s on 16 vCPUs (AMD EPYC).", "pydefect, finite-size charge corrections, 13 runs: 2 to 3 s each on 4 vCPUs, summing to 31 s.", "Its runs, timed or not, include those on the perfect crystal, and any on an element, but not those behind its hull of competing phases."]}}